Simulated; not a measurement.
{"material": "amorphous Hf₄₁Al₃₁Sr₂₈ oxide", "family": "amorphous high-κ oxides", "design": {"base": "Hf", "second": "Al", "second_percent": 31, "third": "Sr", "third_percent": 28, "fourth": null, "fourth_percent": 0, "nitrogen": 0}, "nominal_atomic_percent": {"Al": 12.09, "Hf": 15.98, "O": 61.01, "Sr": 10.92}, "method": "One cell of this glass, which learned potentials quenched from the melt and DFT then relaxed. One cell's values scatter about the glass's. Springs kept the hot anions from pairing. So fast a quench leaves more disorder than a real glass has, and the composition may really crystallise or unmix. VASP then calculated the cells in r²SCAN+rVV10 at one k-point, without spin. A cell counts as relaxed if no force is over 0.15 eV/Å. A learned potential proposes how the ions follow a strain or a field, and directions in which it slides are pinned. That can leave one cell's modulus a fifth too high. The moduli are Voigt's averages, an upper bound. Neighbours are counted within 1.32 times the cation's usual distance to its three nearest anions, and their means are over the cations. The mean bond length averages each kind of bond's median. The formation energy is from the elements' crystals and molecules, whose runs had their own cutoff and k-meshes, with no correction. The electrons' responses are plain r²SCAN's. The spectrum is of independent electrons on a finer mesh, with the empty bands raised by HSE06's shift. Tauc's line is fitted where α is 30,000 to 200,000 per cm, and no gap is given where it ends well below the cells' lowest transitions. The index is at 633 nm, from ε∞ in a finite field, with that spectrum's dispersion.", "check_against_measurements": {"summary": "Against measurements on dense films and bulk glasses of oxides and oxynitrides, this method's mean error, and its root-mean-square error in a change, were: density 1% low and 5% (45 cases); Young's modulus 18% low and 21% (29 cases); index 1% high and 3% (34 cases); dielectric constant κ 3% low and 37% (76 cases); Tauc gap 13% low and 23% (31 cases, and 1 with no value). Over amorphous materials of all sorts, they were 1% high and 2% for 50 bond lengths, and 1% high and 13% for 53 coordination numbers. No formation energy or thermal conductivity was compared.", "properties": {"density": {"bar": "met", "least_change_taken_as_resolved": "12%"}, "Young's modulus": {"bar": "missed, with an error in a change of 21% (23% among films), against a bar of 11% and 64% for predicting no change", "least_change_taken_as_resolved": "26%"}, "refractive index": {"bar": "missed, with an error in a change of 4.1% among films, against a bar of 3.5% and 19% for predicting no change", "least_change_taken_as_resolved": "7%"}, "dielectric constant κ": {"bar": "missed, with an error in a change of 37% (45% among films), against a bar of 15% and 90% for predicting no change", "least_change_taken_as_resolved": "57%"}, "Tauc gap": {"bar": "missed, with an error in a change of 23%, against a bar of 9% and 39% for predicting no change", "least_change_taken_as_resolved": "26%"}, "mean bond length": {"bar": "missed, with an error in a change of 2.7% among films, against a bar of 2% and 22% for predicting no change", "least_change_taken_as_resolved": "4%"}, "mean coordination number": {"bar": "missed, with an error in a change of 13% (15% among films), against a bar of 10% and 69% for predicting no change", "least_change_taken_as_resolved": "17%"}}}, "atoms_in_the_cell": {"Al": 12, "Hf": 16, "O": 61, "Sr": 11}, "density_g_per_cm3": 6.211, "youngs_modulus_gpa": 114.287, "mean_coordination": 5.795, "mean_bond_length_angstrom": 2.214, "formation_energy_ev_per_atom": -3.478, "bulk_modulus_gpa": 97.342, "shear_modulus_gpa": 43.811, "failures": [], "structure_from_the_learned_potential": {"cubic_cell_side_angstrom": 11.164, "positions_angstrom": {"Al": [[6.358, 6.859, 0.519], [1.512, 8.546, 6.122], [5.441, 0.276, 7.926], [2.416, 1.49, 2.221], [9.697, 0.87, 0.219], [7.722, 0.667, 2.602], [10.645, 8.178, 0.943], [0.009, 8.119, 8.81], [7.693, 9.711, 0.662], [3.688, 7.038, 4.727], [0.551, 6.02, 4.965], [7.274, 3.851, 2.54]], "Hf": [[9.307, 8.276, 6.264], [2.43, 4.223, 3.288], [5.357, 3.713, 8.293], [2.64, 9.782, 2.919], [4.477, 9.68, 10.193], [7.971, 6.278, 8.626], [8.02, 3.932, 10.84], [8.067, 10.032, 8.851], [9.063, 6.243, 2.839], [7.984, 0.094, 5.844], [4.354, 4.145, 0.848], [6.88, 5.374, 5.81], [1.949, 3.361, 6.832], [1.378, 10.294, 0.101], [10.824, 4.997, 8.216], [8.497, 2.799, 7.38]], "O": [[6.394, 3.723, 1.002], [6.756, 10.784, 1.645], [1.71, 9.722, 4.772], [3.933, 8.354, 3.553], [0.107, 0.518, 10.619], [1.128, 9.036, 7.731], [0.912, 8.796, 1.905], [7.184, 5.844, 10.497], [3.338, 9.497, 0.93], [9.834, 10.222, 5.791], [0.127, 7.613, 5.527], [2.239, 6.04, 4.224], [2.381, 4.887, 1.319], [7.564, 9.526, 6.831], [6.15, 10.697, 9.404], [5.937, 0.478, 6.201], [6.08, 5.678, 7.902], [9.144, 8.956, 1.416], [9.927, 6.984, 7.859], [8.679, 4.821, 7.104], [1.864, 1.481, 7.346], [0.76, 6.508, 9.248], [2.573, 3.022, 4.943], [10.708, 5.22, 3.806], [8.964, 7.761, 4.223], [3.397, 0.47, 3.412], [9.398, 2.521, 10.954], [4.278, 10.128, 7.895], [10.407, 2.938, 7.779], [3.041, 7.648, 6.244], [7.459, 8.123, 9.065], [9.869, 9.361, 8.429], [4.748, 1.807, 8.317], [4.802, 6.134, 0.874], [2.788, 10.827, 10.023], [9.45, 5.022, 9.756], [7.854, 10.707, 3.956], [7.648, 4.865, 3.979], [1.4, 0.095, 1.88], [7.176, 2.227, 3.172], [6.29, 8.636, 0.291], [7.678, 7.068, 6.506], [8.819, 1.944, 5.582], [4.022, 7.911, 9.678], [0.717, 5.001, 6.385], [1.387, 4.021, 8.804], [6.458, 3.467, 6.429], [4.345, 3.964, 2.987], [3.354, 2.263, 0.959], [7.32, 6.763, 2.009], [8.384, 0.725, 7.902], [8.841, 4.295, 1.759], [4.288, 4.09, 9.984], [1.185, 2.737, 2.645], [0.257, 8.696, 10.585], [5.291, 6.432, 5.113], [8.612, 10.762, 10.699], [10.432, 6.52, 1.344], [7.255, 3.256, 9.089], [3.701, 4.175, 7.186], [9.406, 0.83, 2.002]], "Sr": [[5.131, 2.329, 4.639], [2.731, 2.05, 9.741], [10.013, 2.857, 3.662], [2.939, 6.144, 8.423], [0.075, 4.38, 0.452], [10.334, 9.979, 3.449], [5.477, 8.104, 7.33], [6.473, 8.667, 3.282], [11.004, 0.31, 7.905], [2.689, 7.158, 0.602], [3.156, 0.048, 6.045]]}}, "structure_relaxed_by_dft": {"cubic_cell_side_angstrom": 11.103, "positions_angstrom": {"Al": [[6.267, 6.785, 0.56], [1.5, 8.535, 6.066], [5.464, 0.27, 7.957], [2.496, 1.54, 2.157], [9.681, 0.843, 0.214], [7.744, 0.643, 2.578], [10.614, 8.129, 0.943], [0.029, 8.112, 8.782], [7.664, 9.605, 0.67], [3.695, 7.045, 4.67], [0.6, 6.041, 4.989], [7.355, 3.806, 2.54]], "Hf": [[9.254, 8.239, 6.259], [2.173, 4.279, 3.203], [5.259, 3.683, 8.19], [2.686, 9.776, 2.901], [4.498, 9.567, 10.165], [7.864, 6.235, 8.605], [7.911, 3.887, 10.776], [8.035, 9.989, 8.819], [9.078, 6.203, 2.792], [7.965, 0.106, 5.822], [4.296, 4.106, 0.855], [6.868, 5.343, 5.763], [1.632, 3.282, 6.839], [1.413, 10.251, 0.114], [10.742, 5.072, 8.214], [8.48, 2.81, 7.317]], "O": [[6.345, 3.739, 1.079], [6.755, 10.709, 1.636], [1.7, 9.7, 4.719], [4.025, 8.44, 3.629], [0.162, 0.56, 10.548], [1.147, 9.012, 7.685], [0.926, 8.781, 1.89], [7.049, 5.784, 10.438], [3.344, 9.389, 0.922], [9.804, 10.203, 5.791], [0.098, 7.646, 5.473], [2.232, 6.123, 4.159], [2.324, 4.857, 1.24], [7.53, 9.485, 6.815], [6.177, 10.68, 9.447], [5.913, 0.454, 6.21], [5.99, 5.642, 7.811], [9.086, 8.824, 1.457], [9.857, 6.98, 7.867], [8.643, 4.83, 7.094], [1.885, 1.391, 7.263], [0.778, 6.514, 9.258], [1.521, 3.244, 4.856], [10.725, 5.22, 3.808], [8.91, 7.7, 4.21], [3.425, 0.555, 3.429], [9.263, 2.441, 10.803], [4.34, 10.029, 7.943], [10.491, 2.998, 7.435], [3.054, 7.675, 6.191], [7.418, 8.09, 9.045], [9.83, 9.321, 8.367], [4.741, 1.775, 8.327], [4.712, 6.102, 0.978], [2.824, 10.753, 9.976], [9.342, 4.984, 9.72], [7.846, 10.636, 3.946], [7.689, 4.825, 3.968], [1.49, 0.123, 1.867], [7.17, 2.189, 3.14], [6.242, 8.556, 0.306], [7.626, 7.04, 6.488], [8.711, 1.968, 5.524], [4.008, 7.804, 9.595], [0.837, 5.292, 6.552], [1.261, 3.966, 8.88], [6.447, 3.434, 6.376], [4.029, 3.742, 3.048], [3.45, 2.195, 0.848], [7.302, 6.663, 1.993], [8.389, 0.763, 7.879], [8.873, 4.243, 1.719], [4.26, 4.12, 9.917], [1.155, 2.729, 2.34], [0.247, 8.689, 10.525], [5.27, 6.361, 5.047], [8.645, 10.622, 10.67], [10.465, 6.456, 1.313], [7.179, 3.27, 8.996], [3.53, 3.945, 7.069], [9.429, 0.795, 1.994]], "Sr": [[5.205, 2.219, 4.552], [2.715, 2.025, 9.653], [10.202, 2.801, 3.764], [2.885, 6.071, 8.248], [0.073, 4.214, 0.365], [10.317, 9.881, 3.468], [5.442, 8.048, 7.248], [6.516, 8.579, 3.307], [10.98, 0.276, 7.867], [2.568, 7.076, 0.452], [3.227, 11.027, 6.088]]}}, "run_times": ["melt and quench on the learned potential PET-MAD-S 1.6 (with VASP's single points, to correct its pressure), 6 runs (100 atoms): 7,415 to 8,962 s each on 4 vCPUs (AMD EPYC).", "r²SCAN+rVV10 relaxation in VASP, 6 runs (100 atoms): 320 to 1,343 s each on 16 vCPUs (AMD EPYC).", "r²SCAN response to a field in VASP, 4 runs (100 atoms): 1,174 to 1,886 s each on 16 vCPUs (AMD EPYC, Intel Xeon).", "r²SCAN+rVV10 force constants in VASP, 4 runs (100 atoms): 588 to 1,326 s each on 16 vCPUs (AMD EPYC, Intel Xeon).", "r²SCAN+rVV10 elastic constants in VASP, 6 runs (100 atoms): 1,047 to 1,628 s each on 16 vCPUs (AMD EPYC, Intel Xeon).", "HSE06 levels in VASP, 4 runs (100 atoms): 258 to 465 s each on 16 vCPUs (AMD EPYC, Intel Xeon).", "r²SCAN optical spectrum in VASP, 4 runs (100 atoms): 560 to 910 s each on 16 vCPUs (AMD EPYC, Intel Xeon)."]}